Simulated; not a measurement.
{"formula": "SrRhC2", "space_group": "P4_1", "property": "electric field gradients and quadrupole couplings", "method": {"name": "r²SCAN", "program": "dft", "known_error": "In our tests on 74 crystals, 83 quadrupole couplings of various elements lay typically 10% from the measured ones, and within 25% four times in five, though small ones can be far off."}, "notes": ["The gradients are for atoms at rest. Vzz is the tensor's principal value of largest size. A coupling is the size of eQVzz/h, for the isotope's tabulated quadrupole moment Q (Stone, IAEA, INDC(NDS)-0833, 2021). A site's number counts its element's sites in the structure's order."], "caution": "Some of these results are doubtful; see the notes after them.", "structure": {"cell": {"a": 4.081, "c": 14.785}, "sites": [["Sr", "4a", 0.1463, 0.1494, 0], ["Rh", "4a", 0.3506, 0.3579, 0.5955], ["C", "4a", 0.133, 0.647, 0.1368], ["C", "4a", 0.325, 0.6628, 0.2098]], "relaxed_in": "r²SCAN", "starting_structure": "a calculated one from the Alexandria database"}, "values": {"sites": {"Sr": {"Vzz_1e21_V_per_m2": 1.77, "asymmetry": 0.55, "Vzz_axis": "along c", "isotope": "87Sr", "quadrupole_coupling_size_MHz": 13.0, "highest_NQR_line_MHz": 2.12}, "Rh": {"Vzz_1e21_V_per_m2": 9.86, "asymmetry": 0.26}, "C1": {"Vzz_1e21_V_per_m2": -3.64, "asymmetry": 0.4}, "C2": {"Vzz_1e21_V_per_m2": -3.87, "asymmetry": 0.4}}}, "ground_state": {"method": "r²SCAN", "program": "dft", "energy_above_hull_meV_per_atom": 53, "magnetic_order": "none"}, "notes_on_the_results": {"notes": ["At Rh, C1 and C2, a coarser mesh of k-points may change the gradient by up to a quarter, or by 0.04 × 10²¹ V/m² where it is small."]}, "run_times": {"this_property": ["r²SCAN single point with electric field gradients, 2 runs (16 atoms): 21 s (432 k-points) and 34 s (726 k-points) on 16 vCPUs (Intel Xeon)."]}}